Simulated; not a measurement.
{"formula": "Sr5N2S2", "space_group": "C2/m", "property": "electronic permittivity and Born charges", "method": {"name": "HSE06 perturbation theory, with the ions held, on the structure from r²SCAN+rVV10", "program": "dft", "known_error": "In our tests of HSE06 on 19 crystals without moments, the electronic permittivity was typically 2% from the measured one, and at worst 35% too low."}, "notes": ["The indices and the reflectance, at normal incidence, hold well below the gap and above the vibrations, and the polarisability is by Clausius and Mossotti's relation. A single permittivity is a mean over directions, and the single index and the reflectance follow from the mean electronic permittivity. The principal indices are listed lowest first, and the birefringence is their spread.", "Tensors have x along a and y in the plane of a and b, and a Born tensor is that of the atom at its site's listed position, with a row for each direction of the field. An element's sites are numbered in the structure's order.", "The structure's stability wasn't tested in HSE06."], "caution": "Some of these results are doubtful; see the notes after them.", "structure": {"cell": {"a": 13.908, "b": 4.908, "c": 8.007, "beta": 125.07}, "sites": [["Sr", "2a", 0, 0, 0], ["Sr", "4i", 0.1209, 0, 0.7383], ["Sr", "4i", 0.3529, 0, 0.6222], ["N", "4i", 0.1115, 0, 0.4177], ["S", "4i", 0.3787, 0, 0.0332]], "relaxed_in": "r²SCAN+rVV10", "starting_structure": "a calculated one from the Alexandria database"}, "values": {"electronic_permittivity": 4.8, "refractive_index": 2.19, "principal_refractive_indices": [2.169, 2.191, 2.212], "birefringence": 0.043, "reflectance_below_the_gap": 0.139, "electronic_polarisability_Å3_per_formula_unit": 29.8, "electronic_permittivity_tensor": [[4.77, 0, -0.09], [0, 4.8, 0], [-0.09, 0, 4.82]], "born_charges_e": [{"site": "Sr1", "mean": 2.45, "tensor": [[1.94, 0, -0.46], [0, 2.81, 0], [-0.47, 0, 2.6]]}, {"site": "Sr2", "mean": 2.11, "tensor": [[2.49, 0, -0.02], [0, 1.66, 0], [-0.05, 0, 2.19]]}, {"site": "Sr3", "mean": 2.11, "tensor": [[1.94, 0, 0.34], [0, 2.37, 0], [0.29, 0, 2.03]]}, {"site": "N", "mean": -3.14, "tensor": [[-3.04, 0, -0.03], [0, -3.11, 0], [-0.03, 0, -3.26]]}, {"site": "S", "mean": -2.32, "tensor": [[-2.36, 0, -0.07], [0, -2.33, 0], [0.03, 0, -2.26]]}]}, "ground_state": {"method": "r²SCAN+rVV10", "program": "dft", "energy_above_hull_meV_per_atom": 65, "magnetic_order": "none"}, "notes_on_the_results": {"notes": ["Where the gap without exact exchange is narrow or closed, as it is here, HSE06's electronic permittivity can be far off.", "The remaining notes are on the crystal's structure and ground state.", "At its size, the gap in r²SCAN+rVV10 is typically 20 to 40% too narrow, by our tests, and can be under half the real one."]}, "run_times": {"this_property": ["HSE06 single point (9 atoms, 45 k-points): 14 s on 16 vCPUs (Intel Xeon).", "HSE06 DFPT permittivity and Born charges with their ground state (9 atoms, 45 k-points, further k-points of its own for the field's response): 2.7 min on 32 vCPUs (Intel Xeon).", "Together these used 91 vCPU-minutes."]}}